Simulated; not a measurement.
{"formula": "Na2SrCeO4", "space_group": "P2/m", "property": "band gap", "method": {"name": "HSE06, without phonons or spin–orbit coupling, but for the values that name the coupling", "program": "dft", "known_error": "In our three tests on gaps that end in an empty f level, HSE06 without spin–orbit coupling lay 0 to 1.1 eV above the measured optical gap."}, "notes": ["Coordinates of k are in the reciprocal axes of the conventional cell."], "structure": {"cell": {"a": 5.868, "b": 3.569, "c": 6.191, "beta": 110.7}, "sites": [["Na", "1a", 0, 0, 0], ["Na", "1f", 0, 0.5, 0.5], ["Sr", "1e", 0.5, 0.5, 0], ["Ce", "1g", 0.5, 0, 0.5], ["O", "2m", 0.2853, 0, 0.7246], ["O", "2n", 0.2779, 0.5, 0.2779]], "relaxed_in": "r²SCAN", "starting_structure": "a calculated one from the Alexandria database"}, "values": {"band_gap_eV": 4.11, "gap_type": "indirect", "valence_top_at": "zone-boundary point k = (0.5, 0, 0)", "conduction_bottom_at": "zone-boundary point k = (0.5, 0.5, 0)", "least_direct_gap_eV": 4.18, "least_direct_gap_at": "zone-boundary point k = (0, 0.5, 0.5)", "band_gap_with_spin_orbit_eV": 4.04}, "ground_state": {"method": "r²SCAN", "program": "dft", "energy_above_hull_meV_per_atom": 30, "band_gap_eV": 2.44, "magnetic_order": "none"}, "notes_on_the_results": {"notes": ["The gap with spin–orbit coupling is HSE06's, less the 0.07 eV that the coupling takes from the gap in r²SCAN on this structure."]}, "run_times": {"this_property": ["HSE06 single point with band energies (8 atoms, 80 k-points, bands at 5 k-points): 57 s on 16 vCPUs (Intel Xeon).", "r²SCAN+SOC single point with band energies (8 atoms, 80 k-points, with a search for the band edges over many further k-points): 6 s on 16 vCPUs (Intel Xeon).", "Together these used 17 vCPU-minutes.", "Of these, the runs added for a study of the band edges with spin–orbit coupling (methods run: r²SCAN+SOC) used 96 vCPU-seconds.", "A calculation may also rest on runs that weren't added for it."]}}